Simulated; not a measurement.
{"formula": "Ni9Zn2Al", "space_group": "P4/mmm", "property": "plasma frequency and Fermi velocity", "method": {"name": "r²SCAN", "program": "The DFT code and BoltzTraP2 26.3.1", "known_error": "In our tests on 28 metals, its plasma frequencies missed the measured ones by 13% in the median and were mostly too high, most of all in the magnets Fe and FeSn, at 1.7 and 2.6 times the measured."}, "notes": ["BoltzTraP2 interpolated the bands from 980 irreducible k-points. The sums over the Fermi surface are at 300 K, without spin–orbit coupling. The plasma frequency is Drude's, unscreened. All electrons are taken to have one mean free path λ, which isn't calculated. Correlations that make electrons heavier are left out.", "These are the figures of the magnetic order that is given, and can change much with that order.", "The remaining notes are on the crystal's structure and ground state.", "r²SCAN can give a metal moments that are too large, or that the real one lacks, and can choose the wrong order."], "values": {"plasma_frequency_eV": 4.67, "rms_fermi_velocity_1e5_m_per_s": 3.71, "resistivity_times_mean_free_path_1e-16_ohm_m2": 10.3, "lowest_plasma_frequency_eV": 4.32, "highest_plasma_frequency_eV": 4.83, "resistivity_times_mean_free_path_along_best_axis_1e-16_ohm_m2": 9.56, "resistivity_times_mean_free_path_along_worst_axis_1e-16_ohm_m2": 12.3, "spin_polarisation_of_current_percent": 24}, "structure": {"cell": {"a": 3.53, "c": 10.598}, "sites": [["Ni", "1a", 0, 0, 0], ["Ni", "2e", 0, 0.5, 0.5], ["Ni", "2g", 0, 0, 0.3329], ["Ni", "4i", 0, 0.5, 0.1659], ["Zn", "2h", 0.5, 0.5, 0.3335], ["Al", "1c", 0.5, 0.5, 0]], "relaxed_in": "r²SCAN", "starting_structure": "a calculated one from the Alexandria database"}, "ground_state": {"method": "r²SCAN", "program": "dft", "energy_above_hull_meV_per_atom": 16, "magnetic_order": "ferromagnetic"}, "notes_on_the_results": {"notes": ["The plasma frequency is 4.83 eV in the ab plane and 4.32 along c, with a root mean square of 4.67.", "The resistivity times λ is 9.56 × 10⁻¹⁶ Ω m² in the ab plane and 12.3 along c, with a harmonic mean of 10.3.", "The mean plasma frequency is 3.67 eV for the majority spin and 2.88 eV for the minority spin, which add in squares. In these sums the two spins have 0.12 and 0.54 states per eV and atom, with root-mean-square velocities of 6.83 and 2.53 × 10⁵ m/s. With one relaxation time, the current's spin polarisation is 24%, in favour of the majority spin."]}, "run_times": {"this_property": ["r²SCAN single point with band energies, 9 runs (12 atoms, 726 k-points, spin-polarised): from 16 s (bands at 72 k-points) to 48 s (bands at 320 k-points) on 16 vCPUs (AMD EPYC), summing to 4.6 min.", "BoltzTraP2, band interpolation and Boltzmann transport, 4 runs (12 atoms, 25 bands): from 12 s (72 irreducible k-points) to 17 s (980 irreducible k-points) on 4 vCPUs (AMD EPYC), summing to 56 s.", "Together these used 77 vCPU-minutes."]}}